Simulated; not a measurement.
{"formula": "Rb4PaNp3Te8", "space_group": "R-3m", "property": "Mössbauer parameters", "of": {"nucleus": "237Np"}, "method": {"name": "r²SCAN+rVV10", "program": "dft", "known_error": "In our tests its isomer shifts missed 6 measured ones by 6 mm/s on average, of a range of 92."}, "notes": ["The parameters are for atoms at rest. They are calculated with harder PAW data than usual. Velocities are for the γ ray of 59.54 keV. The coupling is eQVzz, for the ground level's tabulated quadrupole moment Q of +3886 mb (Stone, IAEA, INDC(NDS)-0833, 2021).", "The isomer shift is against NpAl₂, from the density at the nucleus by a straight line that is fitted to the measured shifts of 6 sites. So few sites, of which only one is in a metal, make the known error itself unsure. The one of Np(VI) was missed by 16 mm/s when it was left out of the fit. We haven't compared this nucleus's calculated couplings with measured ones.", "Spin–orbit coupling is left out, which can move the gradients at and beside Pa, Np and Te. In our tests it moved some heavy elements' by next to nothing, and Bi's in Bi₂Se₃ by over half.", "The gradients are those of the magnetic state, whose order, uneven filling of the orbitals or slight distortion can give a site a gradient or an asymmetry that the structure's symmetry forbids.", "The remaining notes are on the crystal's structure and ground state.", "Few compounds of Pa have been made, so a missing competing phase is likelier than usual.", "A partly filled 5f shell has several states in r²SCAN, and a calculation can end in one that is up to 0.1 eV per atom above the lowest, with another gap and another ranking of the magnetic orders. In our tests, r²SCAN's volumes for metals with moments on uranium, plutonium or americium ran from 6% too small to 15% too large.", "The ground state's moments on protactinium and neptunium are the spins alone, without the orbital moments that spin–orbit coupling brings. The real moments on protactinium and neptunium, and their order, may be quite different, and in many such metals they vanish.", "r²SCAN+rVV10 can give a metal moments that are too large, or that the real one lacks, and can choose the wrong order."], "caution": "The crystal's structure or ground state is in some doubt; see the notes after the results.", "values": {"sites": {"Np": {"isomer_shift_mm_per_s": 25, "quadrupole_coupling_mm_per_s": null}}}, "structure": {"cell": {"a": 9.136, "c": 25.44}, "sites": [["Rb", "3a", 0, 0, 0], ["Rb", "9e", 0.5, 0, 0], ["Pa", "3b", 0, 0, 0.5], ["Np", "9d", 0.5, 0, 0.5], ["Te", "6c", 0, 0, 0.2361], ["Te", "18h", 0.1651, 0.8349, 0.5691]], "relaxed_in": "r²SCAN+rVV10", "starting_structure": "a calculated one from the Alexandria database"}, "ground_state": {"method": "r²SCAN+rVV10", "program": "dft", "energy_above_hull_meV_per_atom": 9, "magnetic_order": "ferromagnetic", "kind_of_order_is_decided_in_this_method": false}, "notes_on_the_results": {"notes": ["At Np the calculation gives a quadrupole coupling eQVzz of +6.41 mm/s, from Vzz = +3.28 at 72° to its shortest bond (to Te) and η = 0.06, with Vzz in 10²¹ V/m².", "No quadrupole coupling is given as a value, since the f shell may be partly filled, and this calculation can't be relied on for which of its orbitals are filled.", "No hyperfine field is given, since at Np it usually comes mostly from the 5f electrons' orbital moment, which needs spin–orbit coupling.", "The remaining notes are on the crystal's structure and ground state.", "The magnetic order is undecided, since the lowest states are too close to rank with confidence.", "The ground state's Fermi level lies about 0.3 eV above a gap of about 0.8 eV, with 2 electrons between them for every 16 atoms. DFT can miss strong correlation in the 5f bands of protactinium and neptunium, so the real states at the Fermi level may be quite different.", "Spin–orbit coupling takes the ground state's density of states at the Fermi level from 0.24 to 0.38 per eV per atom."]}, "run_times": {"this_property": ["r²SCAN+rVV10 single point with electric field gradients, with its SCF unconverged (16 atoms, 7×7×7 k-mesh, spin-polarised, 800 eV cutoff): 21 min on 32 vCPUs (Intel Xeon).", "r²SCAN+rVV10 single point with electric field gradients, with its SCF unconverged (16 atoms, 196 k-points, spin-polarised, 800 eV cutoff): 32 min on 16 vCPUs (Intel Xeon).", "r²SCAN+rVV10 single point with electric field gradients (16 atoms, 7×7×7 k-mesh, spin-polarised, 800 eV cutoff): 9.3 min on 32 vCPUs (Intel Xeon).", "r²SCAN+rVV10 single point with electric field gradients (16 atoms, 196 k-points, spin-polarised, 800 eV cutoff): 18 min on 16 vCPUs (Intel Xeon).", "Together these used 29 vCPU-hours."]}}